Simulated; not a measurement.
{"title": "Sb in place of P, by its depth in InP(111)A-2×2", "sort": "surface segregation", "process": "epitaxy on InP from the vapour, or its doping, pretreatment or contamination", "equation": "Sb (deep) + P (shallow) → Sb (shallow) + P (deep)", "surface": "InP(111)A-2×2: one In vacancy in each 2×2 unit. It is clean.", "series": [{"series": "surface segregation, as the face changes (dopant: Sb; its sublattice: anion sites; crystal: InP; cover: none)", "what_changes": "the face", "here": "(111)A-2×2"}, {"series": "surface segregation, as the crystal changes (dopant: Sb; its sublattice: anion sites; face: (111)A-2×2; cover: none)", "what_changes": "the crystal", "here": "InP"}, {"series": "surface segregation, as the dopant changes (its sublattice: anion sites; crystal: InP; face: (111)A-2×2; cover: none)", "what_changes": "the dopant", "here": "Sb"}], "method": {"slab": "The slab has 10 atomic layers, and was built at the bulk's r²SCAN+rVV10 lattice constants. Its lowest two layers are held, as is the underside's ending of H on three dangling bonds in four. The top's reconstruction and cover were chosen, and weren't tested against others. The dopant was relaxed from the lattice's sites. No other form, such as an interstitial, was searched for. For this record DFT relaxed all but the 33 held atoms of the slab's 126 (In₅₇SbP₅₉H₉), in a periodic cell of 14.42 by 14.42 Å at 60° (1.80 nm²) that is 27.5 Å high.", "dft": "Plane-wave PAW DFT in our DFT code, with a cutoff of 510 eV (around which the plane waves fade out), a 2×2 mesh of k-points shifted from Γ by 0.5 and 0.5 of a step, Gaussian smearing of 0.02 eV and a dipole correction. Structures were converged on r²SCAN+rVV10's own forces, to 0.03 eV/Å unless a doubt says otherwise, by our optimiser, in which a learned potential only chooses the next point. Each energy is then a single point with a search for lower electronic states, magnetic ones included. The values in HSE06-D3(BJ), rev-vdW-DF2, RPBE and ωB97M-V are such single points on r²SCAN+rVV10's structures, and not those methods' own minima or saddles. RPBE has no dispersion term, so can put a state that dispersion binds, as it does a large adsorbed molecule, far too high.", "search": "Each slab was relaxed by DFT from the built lattice, with no search for rebuilt forms, so a lower form may exist."}, "known_errors": ["This sort of step missed our check against measurements. Against 6 measured segregation enthalpies on Si(001) and Ge(001), r²SCAN+rVV10 was off by 0.29 eV on average (53% of their mean size), and too low in 4. On the same structures the error was 0.30 eV (53%) in HSE06-D3(BJ), 0.26 eV (47%) in rev-vdW-DF2, 0.28 eV (51%) in RPBE. Of 9 differences over 0.3 eV between those cases, r²SCAN+rVV10 had the right sign in 8, and was off by 0.39 eV (72%) on average. The references are all one laboratory's, from growth that may not have reached equilibrium, and no compound was checked.", "On our structures, mostly of non-metals, VASP's single points repeated 133 of r²SCAN+rVV10's barriers to 0.008 eV on average (1% of their mean size), and 159 reaction energies to 0.012 eV (1%). A finer k-mesh moved such values by under 0.01 eV on average (under 1%), and by 0.17 eV at most.", "Segregation energies can depend more on the k-mesh than that average, where the dopant gives a carrier. A dopant can also give its carrier to the surface's own states, and its energy then needn't have levelled off by the deep reference's layer.", "Energies are electronic ones, extrapolated to no smearing, with no zero-point, thermal or entropy terms and no spin–orbit coupling. They hold for this slab and coverage, and the slab's size wasn't varied for this case."], "values": [{"quantity": "segregation energy to the second atomic layer (a fourfold site)", "definition": "The neutral slab's energy with the Sb atom there, less that with it in the sixth atomic layer, so it's negative where the shallower site is favoured. There is one Sb atom to 180 Å² of the face, so neither state is the dilute bulk's. Where a layer has several such sites, the lowest counts.", "eV": {"r²SCAN+rVV10": -0.32, "HSE06-D3(BJ)": -0.28, "rev-vdW-DF2": -0.28, "RPBE": -0.26, "ωB97M-V": -0.32}, "agreement": "The slab's 4 methods with dispersion agree on the sign, and span 0.04 eV, or 12% of r²SCAN+rVV10's value. RPBE, without dispersion, has the same sign as r²SCAN+rVV10."}, {"quantity": "segregation energy to the second atomic layer (a threefold site)", "definition": "As for the value before, at this site.", "eV": {"r²SCAN+rVV10": -0.62, "HSE06-D3(BJ)": -0.57, "rev-vdW-DF2": -0.66, "RPBE": -0.67, "ωB97M-V": -0.49}, "agreement": "The slab's 4 methods with dispersion agree on the sign, and span 0.17 eV, or 27% of r²SCAN+rVV10's value. RPBE, without dispersion, has the same sign as r²SCAN+rVV10."}, {"quantity": "segregation energy to the fourth atomic layer", "definition": "As for the value before, at this site.", "eV": {"r²SCAN+rVV10": -0.13, "HSE06-D3(BJ)": -0.13, "rev-vdW-DF2": -0.12, "RPBE": -0.13, "ωB97M-V": -0.13}, "agreement": "The slab's 4 methods with dispersion agree on the sign, and span 0.01 eV, or 8% of r²SCAN+rVV10's value. RPBE, without dispersion, has the same sign as r²SCAN+rVV10."}], "states": {"about": "All of these are r²SCAN+rVV10's, unless a key names another method. An atom's number is its place in the cell, and a bonded neighbour is any atom within about 1.3 times the sum of the covalent radii, which at a saddle can be a mere contact. A slab's gap and edges are those of the whole thin slab at its k-points, surface states and underside included, so they aren't the material's own. Those points omit Γ, so they can overstate even the slab's gap, and serve only to compare states. The dipole is the whole cell's, and is positive where its positive end is on top.", "each": [{"state": "Sb in the second atomic layer (a fourfold site)", "formula": "In₅₇SbP₅₉H₉", "forms_relaxed_by_dft": 1, "bonded_neighbours_Å": {"Sb14": "In5 2.80, In4 2.81, In2 2.81, In26 2.88"}, "bader_charges_e": {"Sb14": -0.6}, "gap_eV": {"r²SCAN+rVV10": 1.53, "HSE06-D3(BJ)": 1.92}, "band_edges_from_the_vacuum_eV": {"r²SCAN+rVV10": {"highest_filled": -4.5, "lowest_empty": -2.97}, "HSE06-D3(BJ)": {"highest_filled": -4.68, "lowest_empty": -2.76}}, "dipole_e_Å": 0.15, "positions_Å": "In2 5.81 1.74 21.27; In4 10.01 4.16 21.27; In5 5.81 6.59 21.27; Sb14 7.21 4.16 21.42; In26 7.21 4.16 18.54"}, {"state": "Sb in the second atomic layer (a threefold site)", "formula": "In₅₇SbP₅₉H₉", "forms_relaxed_by_dft": 1, "bonded_neighbours_Å": {"Sb13": "In4 2.77, In3 2.77, In25 2.89"}, "bader_charges_e": {"Sb13": -0.25}, "gap_eV": {"r²SCAN+rVV10": 1.5, "HSE06-D3(BJ)": 1.88}, "band_edges_from_the_vacuum_eV": {"r²SCAN+rVV10": {"highest_filled": -4.46, "lowest_empty": -2.97}, "HSE06-D3(BJ)": {"highest_filled": -4.64, "lowest_empty": -2.76}}, "dipole_e_Å": 0.18, "positions_Å": "In3 13.24 2.25 21.30; In4 9.74 4.26 21.30; Sb13 10.55 1.62 21.40; In25 10.80 2.05 18.55"}, {"state": "Sb in the fourth atomic layer", "formula": "In₅₇SbP₅₉H₉", "forms_relaxed_by_dft": 2, "bonded_neighbours_Å": {"Sb39": "In51 2.76, In27 2.79, In25 2.79, In29 2.79"}, "bader_charges_e": {"Sb39": -0.63}, "gap_eV": {"r²SCAN+rVV10": 1.48, "HSE06-D3(BJ)": 1.86}, "band_edges_from_the_vacuum_eV": {"r²SCAN+rVV10": {"highest_filled": -4.5, "lowest_empty": -3.03}, "HSE06-D3(BJ)": {"highest_filled": -4.68, "lowest_empty": -2.83}}, "dipole_e_Å": 0.15, "positions_Å": "In25 10.71 1.90 18.66; In27 14.63 4.16 18.66; In29 10.71 6.43 18.66; Sb39 12.01 4.16 17.70; In51 12.01 4.16 14.94"}, {"state": "Sb in the sixth atomic layer", "formula": "In₅₇SbP₅₉H₉", "forms_relaxed_by_dft": 2, "bonded_neighbours_Å": {"Sb63": "In52 2.74, In49 2.74, In51 2.75, In75 2.75"}, "bader_charges_e": {"Sb63": -0.59}, "gap_eV": {"r²SCAN+rVV10": 1.48, "HSE06-D3(BJ)": 1.86}, "band_edges_from_the_vacuum_eV": {"r²SCAN+rVV10": {"highest_filled": -4.49, "lowest_empty": -3.0}, "HSE06-D3(BJ)": {"highest_filled": -4.66, "lowest_empty": -2.8}}, "dipole_e_Å": 0.17, "positions_Å": "In49 8.31 1.94 15.17; In51 12.20 4.16 15.19; In52 8.31 6.39 15.17; Sb63 9.62 4.16 14.25; In75 9.64 4.16 11.49"}]}, "run_times": ["r²SCAN+rVV10 relaxation in our DFT code, with the learned potential PET-MAD choosing the steps, 6 runs (126 atoms): 163 to 906 s each on 16 vCPUs (AMD EPYC, Intel Xeon).", "r²SCAN+rVV10 single point in our DFT code, with a search for lower electronic states, 6 runs (126 atoms): 290 to 536 s each on 16 vCPUs (AMD EPYC, Intel Xeon).", "rev-vdW-DF2 single point in our DFT code, with a search for lower electronic states, 4 runs (126 atoms): 153 to 384 s each on 16 vCPUs (AMD EPYC, Intel Xeon).", "RPBE single point in our DFT code, with a search for lower electronic states, 4 runs (126 atoms): 165 to 235 s each on 16 vCPUs (AMD EPYC, Intel Xeon, Intel Xeon 6975P-C).", "HSE06-D3(BJ) single point in our DFT code, with a search for lower electronic states, 4 runs (126 atoms): 713 to 1,841 s each on 32 vCPUs (AMD EPYC, Intel Xeon).", "ωB97M-V single point in our DFT code, with a search for lower electronic states, 4 runs (126 atoms): 3,047 to 3,638 s each on 32 vCPUs (AMD EPYC)."]}